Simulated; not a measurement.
{"formula": "NiRhIO6", "space_group": "P-31c", "property": "relaxed structure and formation energy", "method": {"name": "r²SCAN", "program": "dft", "known_error": "On oxides and halides in our tests, it missed measured formation enthalpies by 0.07 eV per atom and volumes by 1% on average. Its competing phases and elements may have used any of our builds. Put on one zero, their energies agreed within 0.13 meV per atom in nine of ten, but about one magnetic run in fifty ended in another state."}, "notes": ["A learned potential took the relaxation's first steps, and DFT finished it. No distortion of lower symmetry was looked for, except any that an order of spins or orbitals brings, so the crystal may be unstable against one.", "The values with spin–orbit coupling rest on a further run, with no atom moved and the spins started along c. All the others leave it out.", "The hull is built from a list of measured and predicted phases of these elements, in the same method. Most of those were relaxed by a learned potential and then loosely by DFT, which in a few left the potential's cell as it was.", "In our tests the cohesive energies of 22 transition metals missed by 0.4 eV per atom on average, and a compound carries its elements' errors in proportion.", "Our list of phases has no other structure of this formula, so none was compared.", "r²SCAN can choose the wrong magnetic order, or give one to a crystal that really has none."], "caution": "Some of these results are doubtful; see the notes after them.", "values": {"formation_energy_eV_per_atom": -0.66, "energy_above_hull_meV_per_atom": 71, "cohesive_energy_eV_per_atom": 3.81, "band_gap_eV": 1.4, "gap_is_direct": false, "least_direct_gap_eV": 1.43, "density_g_per_cm3": 6.52, "volume_Å3_per_atom": 10.87, "magnetic_order": "antiferromagnetic", "kind_of_order_is_decided_in_this_method": true, "net_moment_μB_per_formula_unit": 0.0, "formation_energy_with_spin_orbit_eV_per_atom": -0.651, "band_gap_with_spin_orbit_eV": 1.39, "dimensions_of_bonding": 3, "is_polar": false, "nearest_neighbours_Å": {"I–O": 1.92, "Rh–O": 2.01, "Ni–O": 2.1}, "neighbours": {"Ni": "6 O at 2.10 Å [NiO₆ octahedron, angles 86 to 94°]", "Rh": "6 O at 2.01 Å [RhO₆ octahedron, angles 81 to 95°]", "I": "6 O at 1.92 Å [IO₆ octahedron, angles 86 to 93°]", "O": "1 I at 1.92 Å, 1 Rh at 2.01 Å and 1 Ni at 2.10 Å"}, "shortest_distances_of_other_pairs_Å": {"Ni–Rh": 3.66}, "lowest_mixture_of_other_formulas": [{"formula": "Ni(IO3)2", "space_group": "P2_1", "share_of_atoms": 0.5, "formation_energy_eV_per_atom": -0.526, "structure_is_from": "the Materials Project"}, {"formula": "RhO2", "space_group": "P4_2/mnm", "share_of_atoms": 0.333, "formation_energy_eV_per_atom": -0.956, "structure_is_from": "the Materials Project"}, {"formula": "Ni2O3", "space_group": "R-3c", "share_of_atoms": 0.139, "formation_energy_eV_per_atom": -1.069, "structure_is_by_analogy": true}, {"formula": "O2", "space_group": "C2/m", "share_of_atoms": 0.028, "formation_energy_eV_per_atom": -0.028, "structure_is_from": "the Materials Project"}], "energy_above_that_mixture_meV_per_atom": 71}, "structure": {"cell": {"a": 5.083, "c": 8.747}, "sites": [["Ni", "2b", 0, 0, 0], ["Rh", "2c", "1/3", "2/3", 0.25], ["I", "2d", "2/3", "1/3", 0.25], ["O", "12i", 0.0142, 0.3554, 0.6297]], "relaxed_in": "r²SCAN", "before_relaxation": {"source": "a calculated one from the Alexandria database", "space_group": "P-31c", "cell": {"a": 5.162, "c": 8.923}, "sites": [["Ni", "2b", 0, 0, 0], ["Rh", "2c", "1/3", "2/3", 0.25], ["I", "2d", "2/3", "1/3", 0.25], ["O", "12i", 0.0104, 0.3553, 0.6303]]}}, "notes_on_the_results": {"notes": ["Through its 6 O, Ni shares corners with 6 Rh and 6 I. Through its 6 O, Rh shares edges with 3 I, and corners with 6 Ni. Through its 6 O, I shares edges with 3 Rh, and corners with 6 Ni.", "The formation energy is relative to ferromagnetic fcc Ni, fcc Rh, solid I₂ and O₂ molecules.", "The band gap is indirect, from a point near k = (0.53, −0.1, 0.24) to Γ. The least direct gap lies at a point near k = (0.53, −0.1, 0.32). Here k is in the reciprocal axes of the conventional cell.", "Without a U, the gap in r²SCAN of a compound with moments on an open d shell can be several times too narrow."]}, "run_times": {"relaxation_and_ground_state": ["The learned potential PET-OMat, first guess at the structure, which DFT may not use (18 atoms): 8 s on 4 vCPUs (Intel Xeon).", "r²SCAN single point, 6 runs (18 atoms): from 10 s (48 k-points, light settings) to 24 s (96 k-points, spin-polarised, light settings) on 4 vCPUs (Intel Xeon), summing to 1.7 min.", "r²SCAN single point, 7 runs (spin-polarised): from 12 s (36 atoms, 24 k-points, light settings) to 44 s (72 atoms, 24 k-points, light settings) on 16 vCPUs (Intel Xeon), summing to 2.7 min.", "r²SCAN relaxation (18 atoms, 48 k-points, spin-polarised, 5 steps): 9 s on 16 vCPUs (Intel Xeon).", "r²SCAN single point with band energies, 3 runs (18 atoms, 320 k-points, spin-polarised): from 21 s (bands at 72 k-points) to 27 s (bands at 57 k-points) on 16 vCPUs (Intel Xeon), summing to 70 s.", "r²SCAN single point with band energies (18 atoms, 48 k-points, bands at 15 k-points, spin-polarised): 32 s on 4 vCPUs (Intel Xeon).", "r²SCAN+SOC single point with band energies (18 atoms, 48 k-points, bands at 15 k-points): 15 s on 16 vCPUs (Intel Xeon).", "Together these used 78 vCPU-minutes."]}}